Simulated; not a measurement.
{"step": "Si2H6* → 2 SiH3*", "covered_by": "W*, 23 in the cell, or 18.5 a nm²", "face": "tetragonal WSi₂(112)", "about": "Part of a network of reactions for the thermal atomic layer deposition of WSi2 on itself. The slab was cut from the crystal at rev-vdW-DF2's lattice (a = 3.226, c = 7.858 Å), and is 8.4 Å thick, with its lowest 57% of atoms held and Si outermost. In rev-vdW-DF2 it had the lowest surface energy of 19 endings of 9 low-index faces that aren't polar, each in its smallest cell, at chemical potentials midway between those of the film's equilibria with its two neighbouring solids. In rev-vdW-DF2's tests of this slab with Cl, CO and an adatom, a finer k-mesh than the energies' moved an energy of adsorption by up to 0.005 eV (0.3%), a wider cell (where the site was the same) by 0.04 eV (2.4%), and more held layers by 0.09 eV (5.5%), where the percentages are of those energies' mean size. Its outer atoms shift off their symmetric places, in patterns that lie within 0.02 eV a cell of one another. The film is taken to be this form of the crystal, though it may grow in another, or be amorphous.", "method": "Plane-wave PAW DFT in our DFT code. rev-vdW-DF2 made the structures and vibrations, from starts that learned potentials proposed, and r²SCAN+rVV10, optB88-vdW and RPBE are single points on those structures. optB88-vdW is close kin to rev-vdW-DF2, so their agreement shows little. RPBE has no dispersion, so it binds large fragments too weakly, to the slab and to each other. A star marks what is adsorbed. Energies are electronic, with no zero-point energy unless they say so. PET-MAD ran with D3 dispersion. The slab is W24Si60, with its lowest 48 atoms held, in a cell of 1.24 nm² by 27.5 Å, with a dipole correction. Its k-mesh is 2×2 shifted for structures and 3×3 for energies, which are extrapolated from a Gaussian smearing of 0.2 eV. Each energy had a search for lower electronic states. rev-vdW-DF2's also tested for a magnet, and the other methods have spin only where it found one. In a bond or a structure the slab's atoms are marked (s) and the layer's (l), and z is from the slab's highest atom under the layer alone. Atoms count as bonded within 1.22 times the sum of their covalent radii plus 0.1 Å, and hollows of different stacking aren't told apart. Wavenumbers are with the slab held still, so by the reduced mass the stretch of a bond to one of its atoms is too low, by up to about half where that atom is much the lighter. The layer is held still too, so the stretch of a heavy atom's bond to one of its light atoms can be several times too low. The layer serves as the surface. Its atoms stay near their places in the lowest arrangement found in which all touch the slab, and none of the slab's moves by over about 1.8 Å. Each energy is taken against that layer alone. Whatever the equation names is added to the whole layer. Whether such a layer would form, or last at a process's temperature, isn't tested here. Each reactant and product is at its lowest found, in a cell of its own with the whole layer.", "the_layer_alone_in_rev-vdW-DF2": {"copies_by_their_bonds": {"W to 1 Si": 8, "W to 5 Si and 2 W": 5, "W to 2 Si": 4, "W to 3 Si and 1 W": 3, "W to 2 Si and 1 W": 2, "W to 5 Si and 1 W": 1}, "contacts_of_bonding_length_between_copies": {"W–W": 73}}, "search": "The learned potential PET-MAD began 36 scans and 80 guesses with the bonds half made, and refined the lowest. DFT tried 4 of its lowest paths, and a lower one may exist. Moves between sites are taken to be faster than the step.", "known_errors": ["Against 15 barriers of small molecules on Ru, Rh, Ir and NiAl, derived from measurements (three are those of functionals that match molecular beams, one of them RPBE), the mean absolute error was 0.41 eV (46% of the mean size) in rev-vdW-DF2, 0.50 (55%) in r²SCAN+rVV10, 0.35 (39%) in optB88-vdW and 0.16 (18%) in RPBE. On average rev-vdW-DF2 put the 7 from the gas 0.56 eV (77%) too low, the 5 splittings on the surface 0.29 eV (31%) too low and the 3 recombinations 0.28 eV (22%) too high. In rev-vdW-DF2, 29 differences between them of over 0.2 eV (0.87 on average) were 58% off, and 86% had the right sign. So rev-vdW-DF2 missed our pass mark (0.2 eV and 25%, with differences under 50% off and 85% right in sign). RPBE met it. Trends between faces are barely tested. No measured case had a halogen, a precursor or a large ligand, or was on Mo or a silicide.", "That check is of clean faces. Among spectators only two values were checked, water's binding among O on Ru and CO's barrier to burning among O on Rh (with 0.44 of a layer, against the measured 0.5), and the mean absolute error was 0.18 eV (20% of the mean size) in rev-vdW-DF2, 0.33 (37%) in r²SCAN+rVV10, 0.18 (21%) in optB88-vdW and 0.27 (30%) in RPBE. These are too few for a pass.", "A lower arrangement may exist. A fragment that is no step's reactant has seldom had such a start.", "Of 161 random states and tops on covered faces, a search twice as long from another seed found one lower by over 0.1 eV for 29 (18%), by 1.12 eV at most, and only a higher one for 25. It found one for 1 of the 2 that had none.", "In 14 random cases with no spin in the narrower cells, VASP's r²SCAN+rVV10 gave the saddles' heights over their two ends within 0.008 eV of this program's on average (1.0% of their mean size), and 0.04 eV at worst."], "outcome": "On the lowest proposed path DFT couldn't converge this step's saddle, so the barrier is only an estimate, which may be too high or too low. The top is no stationary point: DFT relaxed it with its reacting coordinates held where PET-MAD's path was highest, and with springs on any other bond within the adsorbate that was about to part. ", "top_above_the_free_molecule_eV": {"clean": {"rev-vdW-DF2": 0.16, "r²SCAN+rVV10": 0.11, "optB88-vdW": 0.19, "RPBE": 0.94}}, "in_rev-vdW-DF2": {"apart": {"SiH3*": "Si to 3 W; H to 1 W (×2)"}, "at_the_top": {"bonds_to_the_slab_Å": {"Si1–W(l)": [2.55, 2.56], "H2–W(l)": [1.83], "Si5–W(l)": [2.52, 2.54, 2.6], "H6–W(l)": [1.82], "H8–W(l)": [1.81]}, "own_bonds_Å": {"Si1–H2": 1.77, "Si1–H3": 1.5, "Si1–H4": 1.51, "Si1–Si5": 2.85, "Si5–H6": 1.75, "Si5–H7": 1.49, "Si5–H8": 1.77}, "bader_charge_e": -0.9, "bader_charges_e": {"Si1": 1.47, "H2": -0.51, "H3": -0.64, "H4": -0.65, "Si5": 1.09, "H6": -0.53, "H7": -0.62, "H8": -0.51}, "work_function_eV": {"the_layer_alone": 4.53, "with_it": 4.57}, "wavenumbers_cm-1": "48 117 210 232 320 336 396 399 452 468 529 618 649 677 839 913 929 1022 1575 1634 1642 2055 2105 2145"}}, "notes": ["Si2H6* has no energy on this layer, as no state was found in which both stay whole."], "doubts": ["Some of these results are doubtful; see the notes after them."], "notes_on_the_results": {"doubts": ["In rev-vdW-DF2 1 of 5 starts of SiH3* didn't stay as they were. The lowest of those became SiH* + 2 H*, 0.40 eV below the given state, which may be short-lived.", "The layer itself may not last. In rev-vdW-DF2 a structure of it in which a copy rose out of contact with the slab lay 0.14 eV lower, and was set aside."]}, "run_times": ["a search for a fragment's layers with the learned potential PET-MAD (112 atoms): 5,081 s on 16 vCPUs (AMD EPYC).", "anneals by molecular dynamics, and relaxations with a learned potential, and not DFT (107 atoms): 39 s on one shared H100.", "relaxations with a learned potential, and not DFT (107 atoms): 2 s on one shared H100.", "rev-vdW-DF2 relaxation of a slab in our DFT code, 5 runs (107 atoms): 159 to 256 s each on 16 vCPUs (AMD EPYC).", "rev-vdW-DF2 single point on a slab in our DFT code, with a search for lower electronic states, 4 runs (107 to 115 atoms): 27 to 498 s each on 16 vCPUs (AMD EPYC).", "a search for a fragment's poses with the learned potential PET-MAD (115 atoms): 577 s on 16 vCPUs (AMD EPYC).", "a search for a step's saddles with the learned potential PET-MAD (115 atoms): 4,192 s on 16 vCPUs (AMD EPYC).", "rev-vdW-DF2 search for a saddle and its ends in our DFT code, with the learned potential PET-MAD choosing the steps (115 atoms): 3,436 s on 16 vCPUs (AMD EPYC).", "r²SCAN+rVV10 single point on a slab in our DFT code, with a search for lower electronic states, 2 runs (107 to 115 atoms): 346 to 396 s each on 16 vCPUs (Intel Xeon).", "optB88-vdW single point on a slab in our DFT code, with a search for lower electronic states, 2 runs (107 to 115 atoms): 53 to 62 s each on 16 vCPUs (AMD EPYC).", "RPBE single point on a slab in our DFT code, with a search for lower electronic states, 2 runs (107 to 115 atoms): 47 to 87 s each on 16 vCPUs (AMD EPYC, Intel Xeon).", "rev-vdW-DF2 force constants of an adsorbate by finite differences in our DFT code, 2 runs (115 atoms): 345 to 360 s each on 16 vCPUs (AMD EPYC)."]}